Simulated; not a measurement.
{"formula": "Sr3Pt8Au", "space_group": "R3m", "property": "plasma frequency and Fermi velocity", "method": {"name": "r²SCAN", "program": "The DFT code and BoltzTraP2 26.3.1", "known_error": "In our tests on 28 metals, its plasma frequencies missed the measured ones by 13% in the median and were mostly too high, most of all in the magnets Fe and FeSn, at 1.7 and 2.6 times the measured."}, "notes": ["BoltzTraP2 interpolated the bands from 663 irreducible k-points. The sums over the Fermi surface are at 300 K, without spin–orbit coupling. The plasma frequency is Drude's, unscreened. All electrons are taken to have one mean free path λ, which isn't calculated. Correlations that make electrons heavier are left out."], "values": {"plasma_frequency_eV": 4.06, "rms_fermi_velocity_1e5_m_per_s": 4.26, "resistivity_times_mean_free_path_1e-16_ohm_m2": 14.8, "lowest_plasma_frequency_eV": 3.95, "highest_plasma_frequency_eV": 4.11, "resistivity_times_mean_free_path_along_best_axis_1e-16_ohm_m2": 14.4, "resistivity_times_mean_free_path_along_worst_axis_1e-16_ohm_m2": 14.9}, "structure": {"cell": {"a": 5.455, "c": 26.766}, "sites": [["Sr", "3a", 0, 0, 0], ["Sr", "3a", 0, 0, 0.1288], ["Sr", "3a", 0, 0, 0.5103], ["Pt", "3a", 0, 0, 0.3161], ["Pt", "3a", 0, 0, 0.8167], ["Pt", "9b", 0.1664, 0.8336, 0.9009], ["Pt", "9b", 0.1679, 0.8321, 0.3988], ["Au", "3a", 0, 0, 0.6323]], "relaxed_in": "r²SCAN", "starting_structure": "a calculated one from the Alexandria database"}, "ground_state": {"method": "r²SCAN", "program": "dft", "energy_above_hull_meV_per_atom": 34, "magnetic_order": "none"}, "notes_on_the_results": {"notes": ["The plasma frequency is 4.11 eV in the ab plane and 3.95 along c, with a root mean square of 4.06. On their own k-mesh, these sums have 0.67 states per eV and atom at the Fermi level.", "The resistivity times λ is 14.9 × 10⁻¹⁶ Ω m² in the ab plane and 14.4 along c, with a harmonic mean of 14.8."]}, "run_times": {"this_property": ["r²SCAN single point with band energies (12 atoms, 196 k-points, bands at 48 k-points): 45 s on 4 vCPUs (Intel Xeon).", "r²SCAN single point with band energies, 6 runs (12 atoms, 196 k-points): from 12 s (bands at 98 k-points) to 85 s (bands at 320 k-points) on 16 vCPUs, summing to 4.8 min.", "BoltzTraP2, band interpolation and Boltzmann transport, 4 runs (12 atoms, 7 bands): from 7 s (48 irreducible k-points) to 8 s (663 irreducible k-points) on 4 vCPUs (AMD EPYC), summing to 30 s.", "Together these used 82 vCPU-minutes."]}}